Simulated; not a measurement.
{"step": "chd* → cyclo[CH2CHCHCHCHCH]* + H*", "abbreviations": {"chd": "1,3-cyclohexadiene, C6H8"}, "face": "W(110)", "about": "Part of a network of reactions for the thermal atomic layer deposition of W on itself. The slab was cut from the crystal at rev-vdW-DF2's lattice (a = 3.172 Å), and is 6.7 Å thick, with its lowest 50% of atoms held. In rev-vdW-DF2's tests of this slab with Cl, CO and an adatom, a finer k-mesh than the energies' moved an energy of adsorption by up to 0.04 eV (2.1%), a wider cell (where the site was the same) by 0.010 eV (0.5%), and more held layers by 0.02 eV (0.8%), where the percentages are of those energies' mean size.", "method": "Plane-wave PAW DFT in our DFT code. rev-vdW-DF2 made the structures and vibrations, from starts that learned potentials proposed, and r²SCAN+rVV10, optB88-vdW and RPBE are single points on those structures. optB88-vdW is close kin to rev-vdW-DF2, so their agreement shows little, and RPBE has no dispersion, so it binds large fragments too weakly. A star marks what is adsorbed. Each fragment is alone in its cell on a clean face, where a film that grows is crowded and rough. Energies are electronic, with no zero-point energy unless they say so. The slab is W64, with its lowest 32 atoms held, in a cell of 1.14 nm² by 25 Å, with a dipole correction. Its k-mesh is 3×3 for structures and 3×3 for energies, which are extrapolated from a Gaussian smearing of 0.2 eV. Each energy had a search for lower electronic states. rev-vdW-DF2's also tested for a magnet, and the other methods have spin only where it found one. Wavenumbers are with the slab held still, so by the reduced mass the stretch of a bond to one of its atoms is too low, by up to about half where that atom is much the lighter. Reactants and products are each at their lowest found, and apart, from runs that aren't among those timed here. Free molecules and solids were relaxed in rev-vdW-DF2 too, in cells and meshes of their own, and each method has one cutoff for them and the slab. Atoms count as bonded within 1.22 times the sum of their covalent radii plus 0.1 Å, and hollows of different stacking aren't told apart.", "search": "The learned potential PET-MAD began 18 scans and 40 guesses with the bonds half made, and refined the lowest, which it also tried at 24 other places. Another learned potential climbed from 32 copies of the lowest tops. DFT tried 3 of the lowest paths, and a lower one may exist. Moves between sites and conformers are taken to be faster than the step. One calculator jumped between all these structures, which is the likely cause of any warning on its trajectory's energy.", "known_errors": ["Against 15 barriers of small molecules on Ru, Rh, Ir and NiAl, derived from measurements (three are those of functionals that match molecular beams, one of them RPBE), the mean absolute error was 0.41 eV (46% of the mean size) in rev-vdW-DF2, 0.50 (55%) in r²SCAN+rVV10, 0.35 (39%) in optB88-vdW and 0.16 (18%) in RPBE. On average rev-vdW-DF2 put the 7 from the gas 0.56 eV (77%) too low, the 5 splittings on the surface 0.29 eV (31%) too low and the 3 recombinations 0.28 eV (22%) too high. In rev-vdW-DF2, 29 differences between them of over 0.2 eV (0.87 on average) were 58% off, and 86% had the right sign. So rev-vdW-DF2 missed our pass mark (0.2 eV and 25%, with differences under 50% off and 85% right in sign). RPBE met it. Trends between faces are barely tested. No measured case had a halogen, a precursor or a large ligand, or was on Mo or a silicide.", "A random 162 steps were searched again on PET-MAD alone, about three times as hard and from another seed. In rev-vdW-DF2 its top was over 0.1 eV lower (about 14% of a typical barrier) in 24, and that much higher in 11. Only 10 of the lower ones were converged saddles that lead to the products, and those were at most 0.5 eV lower.", "As a test of the program alone, VASP made r²SCAN+rVV10 single points on the same structures for 1099 steps of smaller fragments without spin. Its barriers differed from our DFT code's by a mean 0.004 eV (0.6% of their mean size), and by at most 0.03."], "outcome": "The top is a saddle that was converged on DFT's forces, with a negative curvature along its mode. DFT relaxations from its two sides gave the structures before and after it. Those could stop at 0.05 eV/Å, so either may be a shelf and no true minimum.", "top_above_the_reactants_eV": {"rev-vdW-DF2": 0.22, "r²SCAN+rVV10": 0.26, "optB88-vdW": 0.22, "RPBE": 0.22, "range": "0.04 eV, 17% of their mean size (0.04 eV without RPBE)"}, "top_above_the_free_molecule_eV": {"rev-vdW-DF2": -2.5, "r²SCAN+rVV10": -2.94, "optB88-vdW": -2.26, "RPBE": -0.91, "range": "2.03 eV, 94% of their mean size (0.68 eV without RPBE)", "signs": "agree"}, "reaction_energy_eV": {"rev-vdW-DF2": -0.61, "r²SCAN+rVV10": -0.75, "optB88-vdW": -0.53, "RPBE": -0.51, "range": "0.24 eV, 40% of their mean size (0.22 eV without RPBE)", "signs": "agree"}, "rates": {"about": "By transition-state theory, at kT/h over the highest in free energy of the top and the two sides, with no tunnelling, diffusion or count of equivalent paths. Where two fragments meet, a constant is per site, and is to be multiplied by both coverages. The adsorbate's atoms vibrate harmonically on a rigid slab, with imaginary modes and those under 50 cm⁻¹ raised to that, which understates the entropy of what is loosely bound.", "°C": [200, 300, 400], "forward": {"rev-vdW-DF2_zero_point_change_to_the_top_eV": -0.1, "rev-vdW-DF2_prefactor_over_the_top_at_300_°C_per_s": "1.2e+13", "log10_rate_constant_per_s": {"rev-vdW-DF2": [11.7, 12.0, 12.2], "r²SCAN+rVV10": [11.3, 11.7, 12.0], "optB88-vdW": [11.7, 12.0, 12.2], "RPBE": [11.7, 12.0, 12.3], "range": [0.4, 0.3, 0.3], "range_without_RPBE": [0.4, 0.3, 0.2]}}, "backward": {"rev-vdW-DF2_zero_point_change_to_the_top_eV": 0.04, "rev-vdW-DF2_prefactor_over_the_top_at_300_°C_per_s": "1.2e+13", "log10_rate_constant_per_s": {"rev-vdW-DF2": [3.8, 5.4, 6.6], "r²SCAN+rVV10": [1.9, 3.9, 5.3], "optB88-vdW": [4.7, 6.2, 7.2], "RPBE": [4.9, 6.3, 7.4], "range": [3.0, 2.4, 2.1], "range_without_RPBE": [2.8, 2.3, 1.9]}}, "from_the_gas": {"about": "Of an ideal gas that is trapped at every collision, and then either leaves or takes this step, on 15 sites a nm².", "collisions_per_site_and_s_at_10_Pa": [9000.0, 8200.0, 7600.0], "log10_chance_per_collision": {"rev-vdW-DF2": [0.0, 0.0, 0.0], "r²SCAN+rVV10": [0.0, 0.0, 0.0], "optB88-vdW": [0.0, 0.0, 0.0], "RPBE": [0.0, 0.0, 0.0], "range": [0.0, 0.0, 0.0], "range_without_RPBE": [0.0, 0.0, 0.0]}}}, "in_rev-vdW-DF2": {"apart": {"chd*": "C to 2 W; C to 1 W (×3); C to 3 W; H to 1 W", "cyclo[CH2CHCHCHCHCH]*": "C to 2 W (×3); C to 1 W (×3); H to 1 W", "H*": "H to 3 W"}, "along_the_path": {"before": {"eV_against_the_top_on_the_structures_mesh": -0.11, "parting_C10–H12_Å": 1.2, "bonded": "C to 1 W (×3); C to 2 W (×2); H to 1 W"}, "top": {"eV_against_the_top_on_the_structures_mesh": 0.0, "parting_C10–H12_Å": 1.48, "bonded": "C to 1 W (×3); C to 2 W (×2); H to 1 W"}, "after": {"eV_against_the_top_on_the_structures_mesh": -0.45, "parting_C10–H12_Å": 2.3, "bonded": "C to 1 W (×3); C to 2 W (×2); H to 3 W"}}, "at_the_top": {"bonds_to_the_slab_Å": {"C1–W(s)": [2.17], "C3–W(s)": [2.5, 2.56], "C5–W(s)": [2.23], "C10–W(s)": [2.39], "H12–W(s)": [1.82], "C13–W(s)": [2.42, 2.59]}, "own_bonds_Å": {"C1–C3": 1.46, "C3–C5": 1.47, "C5–C7": 1.52, "C7–C10": 1.52, "C1–C13": 1.48, "C10–C13": 1.47}, "bader_charge_e": -1.03, "bader_charges_e": {"C1": -0.23, "C3": -0.22, "C5": -0.23, "C7": 0.05, "C10": -0.12, "C13": -0.24}, "work_function_eV": {"clean": 5.02, "with_it": 4.18}, "d_band_centre_of_the_bonded_atoms_when_clean_eV": 0.0, "largest_move_of_a_slab_atom_Å": 0.12, "wavenumbers_cm-1": "862i 107 120 162 204 230 288 416 459 486 507 559 600 693 750 802 819 878 889 918 943 991 1041 1077 1094 1109 1169 1214 1257 1295 1306 1319 1327 1418 1756 2845 2871 2929 2958 2997 3003 3061", "structure_Å": "C1 0.00 0.00 2.28; H2 0.73 -0.55 2.87; C3 0.13 1.45 2.17; H4 1.10 1.86 2.47; C5 -1.05 2.32 2.30; H6 -0.81 3.29 2.74; C7 -2.26 1.66 2.94; H8 -2.09 1.58 4.04; H9 -3.16 2.30 2.82; C10 -2.53 0.25 2.44; H11 -3.28 -0.29 3.03; H12 -3.59 0.54 1.43; C13 -1.36 -0.57 2.12; H14 -1.43 -1.62 2.42; W(s) 0.21 -0.07 0.12; W(s) -0.75 2.52 0.09; W(s) -2.55 -0.09 0.07"}}, "notes": ["No barrier was sought between the gas and its adsorbed state."], "run_times": ["a search for a fragment's poses with the learned potential PET-MAD (78 atoms): 296 s on 16 vCPUs (Intel Xeon).", "a search for a step's saddles with the learned potential PET-MAD (78 atoms): 525 s on 16 vCPUs (Intel Xeon).", "rev-vdW-DF2 search for a saddle and its ends in our DFT code, with the learned potential PET-MAD choosing the steps, 2 runs (78 atoms): 1,166 to 3,712 s each on 16 vCPUs (Intel Xeon).", "rev-vdW-DF2 relaxation of a slab in our DFT code (64 atoms): 78 s on 16 vCPUs (Intel Xeon).", "rev-vdW-DF2 single point on a slab in our DFT code, with a search for lower electronic states, 3 runs (64 to 78 atoms): 122 to 754 s each on 16 vCPUs (AMD EPYC, Intel Xeon).", "r²SCAN+rVV10 single point on a slab in our DFT code, with a search for lower electronic states, 2 runs (64 to 78 atoms): 151 to 168 s each on 16 vCPUs (AMD EPYC).", "optB88-vdW single point on a slab in our DFT code, with a search for lower electronic states, 2 runs (64 to 78 atoms): 45 to 140 s each on 16 vCPUs (AMD EPYC, Intel Xeon).", "RPBE single point on a slab in our DFT code, with a search for lower electronic states, 2 runs (64 to 78 atoms): 29 to 54 s each on 16 vCPUs (AMD EPYC).", "searches for saddles and their ends with a learned potential, and not DFT (78 atoms): 11 s on one shared H100.", "rev-vdW-DF2 force constants of an adsorbate by finite differences in our DFT code, 3 runs (78 atoms): 705 to 985 s each on 16 vCPUs (AMD EPYC)."]}